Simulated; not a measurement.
{"formula": "RhAs3", "space_group": "Im-3", "property": "surface energy and work function", "of": {"face": "(1 1 0)", "terminations": ["half a plane of As, with 2 As at 0.34 Å beneath it as cut", "half a plane of As, with 2 As at 0.88 Å beneath it as cut"]}, "method": {"name": "r²SCAN on a slab", "program": "dft", "known_error": "In our r²SCAN tests, work functions were 0.2 eV too low on average and up to 0.7 (37 faces of 16 crystals), and five elements' mean surface energies within 21% of measurement; compounds' are untested."}, "notes": ["The surface stress is rough: in our test on one face of a metal, it went from 0.8 to 1.9 N/m with the mesh and the thickness.", "The cut leaves half of one plane on each side, and a face that ends in a whole plane can have very different values.", "The slab's two sides differ, so its energy and stress are their means, and any pair of numbers is in the order of the terminations.", "The slab is bare and stoichiometric. A learned potential (PET-OMat) chose its cut and starting positions, from which r²SCAN relaxed it, with its middle held. A reconstruction may have been missed, and no other thickness was tried."], "caution": "The crystal's structure or ground state is in some doubt; see the notes after the results.", "values": {"mean_surface_energy_J_per_m2": 1.26, "work_function_eV": [4.82, 4.88], "mean_tensile_surface_stress_averaged_over_directions_N_per_m": 0.3, "outer_atoms_move_out_from_slab_middle_A": [{"As": -0.23}, {"As": -0.09}]}, "structure": {"cell": {"a": 8.499}, "sites": [["Rh", "8c", 0.25, 0.25, 0.25], ["As", "24g", 0, 0.1457, 0.3485]], "relaxed_in": "r²SCAN", "starting_structure": "a measured one from the Crystallography Open Database", "slab": {"atoms": 64, "thickness_A": 12.0, "surface_cell": {"a": 7.36, "b": 14.09, "gamma": 100.0}}}, "ground_state": {"method": "r²SCAN", "program": "dft", "energy_above_hull_meV_per_atom": 0, "magnetic_order": "none"}, "notes_on_the_results": {"notes": ["The cut breaks 9.8 Rh–As (2.45 Å) and 2.0 As–As (2.48 to 2.58 Å) bonds per nm², for the two new faces together.", "Another cut of this face gives 1.26 J/m², as the mean of its two sides.", "The remaining notes are on the crystal's structure and ground state.", "The ground state's bands, in r²SCAN, touch or overlap only slightly, and that functional can close a real gap."]}, "run_times": {"this_property": ["The learned potential PET-OMat, first guess at the structure, which DFT may not use (16 atoms): 13 s on 4 vCPUs (Intel Xeon).", "The learned potential PET-OMat, screening and relaxations of candidate slabs, 3 runs (at most 112 atoms): from 77 s (1 face) to 3.4 min (7 faces) on 16 vCPUs (AMD EPYC), summing to 6.0 min.", "r²SCAN relaxation in a fixed cell, 7 runs (cell with vacuum): from 52 s (32 atoms, 25 k-points, 6 steps) to 4.5 min (96 atoms, 9 k-points, 7 steps) on 16 vCPUs (AMD EPYC), summing to 16 min.", "r²SCAN single point, 12 runs: from 58 s (32 atoms, 64 k-points, cell with vacuum) to 3.0 min (64 atoms, 32 k-points, cell with vacuum) on 16 vCPUs (AMD EPYC), summing to 22 min.", "Together these used 12 vCPU-hours.", "These runs were for 7 cuts of its faces together."]}}